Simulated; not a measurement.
{"formula": "Sc4PS3", "space_group": "Cmmm", "property": "Bader charges", "method": {"name": "r²SCAN, with Bader's analysis of the density", "program": "our DFT code", "known_error": "In our tests on over 100 crystals, our DFT code's and VASP's mean charges of an element differed by 0.01 e in the median, and by about 0.3 e at most, in perchlorates, where our DFT code's match a calculation with all the electrons."}, "notes": ["A Bader charge is not an oxidation state: in a salt it's usually smaller, and in an alloy it also counts how the atoms share the space.", "Our own script averages the atoms' charges, and gives any maximum of the density on a bond between two like atoms of a non-metal or metalloid to those atoms.", "Electrons between the atoms, as in an electride, count as an atom's unless the density has a maximum there."], "structure": {"cell": {"a": 7.433, "b": 10.484, "c": 3.699}, "sites": [["Sc", "4g", 0.2594, 0, 0], ["Sc", "4j", 0, 0.2558, 0.5], ["P", "2c", 0.5, 0, 0.5], ["S", "2d", 0, 0, 0.5], ["S", "4e", 0.25, 0.25, 0]], "relaxed_in": "r²SCAN", "starting_structure": "a calculated one from the Alexandria database"}, "values": {"mean_charges_e": {"Sc": 1.66, "P": -1.96, "S": -1.56}, "mean_basin_volumes_Å3": {"Sc": 10.7, "P": 26.2, "S": 25.1}}, "ground_state": {"method": "r²SCAN", "program": "our DFT code", "energy_above_hull_meV_per_atom": 2, "magnetic_order": "none"}, "run_times": {"this_property": ["Our DFT code, r²SCAN single point with Bader charges (8 atoms, 600 k-points): 23 s on 4 vCPUs (AMD EPYC)."]}}